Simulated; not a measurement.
{"material": "amorphous SiO₂/largely crystalline HfO₂ with an oxide layer of 75% Ti and 25% Pm", "family": "dipole layers between amorphous silica and largely crystalline hafnia", "design": {"dopant": "Ti", "codopant": "Pm", "share": 25}, "added_cations_1e14_per_cm2": {"Pm": 1.81, "Ti": 5.44}, "method": "Learned potentials made this structure. NEP89 quenched the two films, and PET-MAD relaxed them, and then, with every mass set to 25 u, melted the middle of the stack at 5000 K, held it at 3200 K for 4.5 ps, cooled it to 1400 K in 9 ps and then to 100 K, and relaxed it. r²SCAN in our DFT code at 500 eV (PAW, Γ point, dipole correction) then relaxed it for up to 12 steps, towards 0.12 eV/Å. Atoms tagged 0 stayed where the potentials put them, and those tagged 2 moved as one body. The undoped stacks' and crystalline oxides' values were calculated beforehand in our DFT code, with the same PAW files. A threshold shift is the vacuum step of a blank, which is the same stack with a layer of HfO₂, less this stack's. The learned potential is poor for open 4f shells, so it melted La in place of Pm, and only the DFT relaxation tells the two apart. There Pm is trivalent, with its 4f electrons held in the core, so their levels are left out of the gap.", "check_against_measurements": "This method missed its check: for six elements, differences between mean shifts were 0.32 V off, where 0.25 was allowed and predicting no change gives 0.44. That supports a large change's direction, and not its size. The other quantities are unchecked. No measured shift was compared for Pm. Measured with Ti alone, in other stacks: about +0.25 V for 1 nm of its oxide (Maeng et al., Applied Physics Letters 96, 082905, 2010).", "limits": "There is no silicon channel, gate metal or fixed charge, and the layer was put at the interface by hand. The potentials have no explicit long-range electrostatics. PET-MAD's energies favour large dipoles more than r²SCAN's do, so it probably exaggerates differences between layers. The slab's free faces can set its gap. The melt's height is fixed by an assumed volume for each oxide, which the added thickness mostly repeats.", "note": "This is one small glass. Its step scatters from glass to glass by 0.6 to 1.2 V, depending on the layer, so only the mean of many is a prediction. A state's shares are as our DFT code divides it among the atoms, and another division would give other shares.", "caution": "Some of these results are doubtful; see the notes after them.", "zero_of_the_shifts": "The blank only adds HfO₂ to HfO₂, which should shift nothing, yet its vacuum step lies 0.26 ± 0.05 V from that of the stack with no layer, for an unknown cause. So the zero of these shifts is unsure by about that much, and those from the blank were mostly more negative than the measured ones. This layer's mean shift is negative from the blank and positive from the stack with no layer, so the calculation doesn't show which way it moves a threshold.", "threshold_shift_of_all_cells_V": {"mean": -0.133, "standard_error": 0.073, "cells": 127, "mean_from_the_stack_with_no_layer": 0.135}, "r2SCAN": {"vacuum_step_hafnia_less_silica_eV": -0.867, "slab_gap_eV": 3.173, "highest_filled_state_shares": {"O": 0.94, "Si": 0.0, "Hf": 0.03, "Ti": 0.02, "Pm": 0.01}, "lowest_empty_state_shares": {"O": 0.2, "Si": 0.02, "Hf": 0.0, "Ti": 0.77, "Pm": 0.0}, "threshold_shift_V": -0.963, "largest_force_left_eV_per_angstrom": 0.49, "dopants": {"Pm": {"effective_coordination_number": 3.95, "oxygen_bond_angstrom": 2.28, "share_of_its_oxygens_on_Si": 0.56, "share_of_its_oxygens_on_Hf": 0.33}, "Ti": {"effective_coordination_number": 4.21, "oxygen_bond_angstrom": 1.867, "share_of_its_oxygens_on_Si": 0.38, "share_of_its_oxygens_on_Hf": 0.5}}, "Si_O_Si_bridges": 42, "oxygens_on_one_Si": 12, "O_O_bonds": 0}, "structure_from_the_learned_potentials": {"cell_angstrom": [10.5, 10.5, 29.0], "elements": "O O Si O O Si O O O O Si Si O Si O O Si Si Si O Si O O O Si Si O O O O Si Si O O O O Si O O O O O Si O Si Si O Si O O O O Si O O O O O O O O Si O Si Si Si O O Si O O O O O Hf O O O O O O Hf Hf Hf Hf O Hf Hf O O O O O O O Hf O Hf O O O O O O Hf O Hf Hf O O Hf O Hf O O O O O Hf Hf Hf O O Hf O O O Hf O O O Hf Hf O O Hf O O O O Hf Hf O O Ti O O Ti O O Pm O O O O Ti O O O Pm O O O Ti Ti Ti O", "tags": "10011100110111100111001010010100011010000001010000110001011001111111010121122121211112211111222221211221122211222122111111112222111221221211222211111111111111111111111", "positions_angstrom": [[0.156, 6.64, 10.724], [4.109, 6.675, 7.374], [1.584, 4.051, 7.897], [8.301, 1.517, 10.583], [8.647, 3.387, 12.324], [1.554, 5.81, 10.509], [2.352, 7.379, 5.62], [8.678, 5.124, 7.514], [2.519, 1.275, 9.857], [8.965, 3.651, 9.648], [1.629, 8.667, 6.341], [8.215, 4.344, 13.613], [1.107, 7.81, 13.059], [2.23, 8.443, 9.453], [7.007, 10.47, 12.154], [1.655, 8.47, 7.967], [7.398, 9.168, 8.43], [2.294, 6.664, 13.161], [8.258, 10.475, 11.162], [6.456, 0.465, 17.88], [3.836, 0.393, 6.199], [2.869, 3.189, 7.429], [9.362, 9.851, 16.444], [0.127, 3.354, 7.733], [5.062, 7.287, 12.071], [7.943, 5.652, 6.15], [7.91, 9.407, 5.33], [1.168, 9.15, 10.46], [6.96, 10.434, 7.51], [2.568, 6.913, 9.879], [5.672, 6.67, 7.794], [6.789, 10.482, 5.889], [5.194, 10.15, 5.649], [3.559, 9.305, 9.474], [4.677, 10.416, 13.15], [5.534, 3.272, 6.555], [7.811, 6.826, 12.264], [0.074, 8.82, 5.853], [6.182, 8.06, 8.489], [6.534, 6.389, 6.462], [7.602, 4.289, 5.278], [2.514, 9.981, 5.947], [3.943, 3.288, 6.199], [5.024, 0.612, 10.46], [9.007, 8.393, 6.056], [5.446, 10.197, 11.764], [3.984, 0.674, 7.804], [2.973, 6.073, 6.368], [8.116, 2.613, 7.18], [3.692, 1.853, 5.445], [8.962, 0.681, 18.472], [1.57, 4.46, 9.553], [9.042, 3.619, 8.028], [3.614, 4.779, 5.545], [7.008, 1.477, 5.245], [7.506, 6.123, 10.813], [8.846, 6.849, 5.503], [3.687, 7.447, 12.87], [6.639, 4.204, 13.892], [8.65, 8.45, 7.654], [5.913, 5.393, 8.762], [3.78, 0.409, 9.396], [6.528, 3.7, 10.67], [8.014, 3.08, 10.856], [8.551, 3.63, 16.396], [6.202, 5.272, 10.347], [8.662, 5.83, 13.181], [4.96, 5.934, 11.15], [7.038, 2.917, 6.014], [7.911, 9.578, 9.865], [1.665, 5.462, 7.119], [7.037, 3.136, 16.245], [0.271, 5.902, 23.749], [8.71, 8.121, 12.056], [2.186, 4.139, 19.66], [7.911, 7.643, 21.74], [5.191, 0.648, 21.935], [9.396, 2.283, 16.761], [7.956, 2.391, 23.695], [9.108, 2.612, 20.041], [0.266, 2.402, 23.754], [5.051, 9.251, 18.262], [2.357, 7.726, 19.588], [10.28, 5.968, 18.225], [4.929, 5.868, 18.392], [0.264, 9.405, 23.755], [6.664, 4.142, 23.322], [5.01, 0.486, 15.049], [3.829, 0.5, 18.246], [6.58, 2.267, 19.824], [6.447, 5.87, 19.916], [7.013, 0.52, 15.213], [7.912, 4.14, 21.737], [7.956, 9.388, 23.701], [5.191, 4.148, 21.932], [1.413, 7.653, 23.326], [10.441, 0.65, 21.938], [2.387, 0.577, 19.638], [2.661, 7.659, 21.739], [5.843, 4.089, 18.346], [1.262, 2.272, 20.013], [7.911, 0.64, 21.742], [5.191, 7.651, 21.934], [0.482, 3.921, 18.441], [5.108, 2.167, 18.358], [10.439, 7.652, 21.939], [4.076, 2.398, 22.221], [6.662, 7.643, 23.325], [2.001, 3.394, 15.43], [4.371, 2.52, 14.043], [1.411, 0.652, 23.329], [7.961, 5.887, 23.695], [9.327, 2.397, 22.224], [4.784, 2.149, 16.373], [5.515, 2.396, 23.749], [2.707, 9.404, 23.7], [1.096, 8.056, 17.809], [3.762, 2.511, 19.927], [7.558, 4.177, 19.622], [7.617, 7.541, 19.614], [10.182, 9.428, 18.396], [3.798, 9.274, 20.041], [9.047, 7.624, 18.174], [7.516, 0.476, 19.764], [2.662, 4.151, 21.736], [2.712, 5.903, 23.69], [2.709, 2.406, 23.698], [9.329, 5.897, 22.223], [4.576, 5.033, 15.959], [8.989, 9.317, 20.118], [3.757, 5.945, 20.062], [9.325, 9.4, 22.227], [6.66, 0.643, 23.326], [6.443, 9.283, 19.832], [5.518, 5.896, 23.746], [4.079, 5.899, 22.218], [8.99, 5.793, 20.041], [10.441, 4.147, 21.938], [1.203, 6.025, 19.687], [1.211, 9.397, 19.933], [1.416, 4.15, 23.324], [4.074, 9.4, 22.225], [5.514, 9.396, 23.753], [2.662, 0.657, 21.743], [8.2, 0.659, 16.574], [5.318, 8.65, 11.266], [2.04, 5.48, 12.055], [5.456, 3.626, 15.253], [0.922, 5.704, 16.628], [1.552, 1.989, 12.866], [2.452, 8.636, 15.905], [3.622, 7.644, 17.943], [0.946, 0.667, 18.126], [4.655, 9.365, 16.185], [9.096, 4.121, 14.954], [2.578, 2.055, 14.304], [8.602, 4.657, 17.69], [6.388, 7.117, 12.998], [9.78, 10.268, 11.672], [0.686, 1.608, 10.943], [6.174, 7.497, 18.047], [2.767, 0.423, 15.095], [3.143, 4.586, 17.943], [2.47, 4.939, 16.132], [10.375, 2.199, 18.687], [0.014, 8.275, 11.646], [2.464, 6.318, 14.724]]}, "structure_after_r2SCAN": {"cell_angstrom": [10.5, 10.5, 29.0], "elements": "O O Si O O Si O O O O Si Si O Si O O Si Si Si O Si O O O Si Si O O O O Si Si O O O O Si O O O O O Si O Si Si O Si O O O O Si O O O O O O O O Si O Si Si Si O O Si O O O O O Hf O O O O O O Hf Hf Hf Hf O Hf Hf O O O O O O O Hf O Hf O O O O O O Hf O Hf Hf O O Hf O Hf O O O O O Hf Hf Hf O O Hf O O O Hf O O O Hf Hf O O Hf O O O O Hf Hf O O Ti O O Ti O O Pm O O O O Ti O O O Pm O O O Ti Ti Ti O", "tags": "10011100110111100111001010010100011010000001010000110001011001111111010121122121211112211111222221211221122211222122111111112222111221221211222211111111111111111111111", "positions_angstrom": [[0.056, 6.553, 10.698], [4.109, 6.675, 7.374], [1.584, 4.051, 7.897], [8.298, 1.362, 10.559], [8.343, 3.196, 12.311], [1.47, 5.746, 10.482], [2.352, 7.379, 5.62], [8.678, 5.124, 7.514], [2.42, 1.205, 9.767], [8.905, 3.545, 9.639], [1.629, 8.667, 6.341], [7.854, 3.978, 13.676], [1.018, 7.578, 13.098], [2.121, 8.42, 9.49], [6.828, 10.335, 12.148], [1.655, 8.47, 7.967], [7.398, 9.168, 8.43], [2.145, 6.344, 13.17], [8.106, 10.356, 11.211], [5.694, -0.597, 17.61], [3.836, 0.393, 6.199], [2.869, 3.189, 7.429], [9.032, 8.72, 16.102], [0.127, 3.354, 7.733], [4.932, 7.059, 12.119], [7.943, 5.652, 6.15], [7.91, 9.407, 5.33], [1.0, 9.109, 10.472], [6.96, 10.434, 7.51], [2.474, 6.904, 9.944], [5.672, 6.67, 7.794], [6.789, 10.482, 5.889], [5.194, 10.15, 5.649], [3.46, 9.265, 9.51], [4.394, 10.173, 13.062], [5.534, 3.272, 6.555], [7.678, 6.53, 12.456], [0.074, 8.82, 5.853], [6.182, 8.06, 8.489], [6.534, 6.389, 6.462], [7.602, 4.289, 5.278], [2.514, 9.981, 5.947], [3.943, 3.288, 6.199], [4.949, 0.484, 10.458], [9.007, 8.393, 6.056], [5.274, 9.999, 11.739], [3.984, 0.674, 7.804], [2.973, 6.073, 6.368], [8.116, 2.613, 7.18], [3.692, 1.853, 5.445], [8.278, -0.495, 18.122], [1.558, 4.456, 9.504], [9.042, 3.619, 8.028], [3.614, 4.779, 5.545], [7.008, 1.477, 5.245], [7.438, 5.859, 10.971], [8.846, 6.849, 5.503], [3.567, 7.099, 12.968], [6.267, 3.894, 13.898], [8.65, 8.45, 7.654], [5.913, 5.393, 8.762], [3.709, 0.362, 9.381], [6.413, 3.508, 10.495], [7.904, 2.932, 10.787], [7.974, 2.487, 16.112], [6.127, 5.12, 10.338], [8.39, 5.488, 13.455], [4.87, 5.738, 11.147], [7.038, 2.917, 6.014], [7.876, 9.454, 9.9], [1.665, 5.462, 7.119], [6.516, 1.997, 15.714], [-0.47, 4.747, 23.488], [8.65, 7.784, 12.264], [1.554, 3.055, 19.389], [7.17, 6.488, 21.479], [4.45, -0.507, 21.674], [8.864, 1.151, 16.381], [7.215, 1.236, 23.434], [8.362, 1.392, 19.765], [-0.475, 1.247, 23.493], [4.384, 8.107, 18.016], [1.702, 6.623, 19.308], [9.533, 4.68, 18.016], [4.312, 4.778, 18.096], [-0.477, 8.249, 23.494], [5.923, 2.987, 23.061], [4.555, -0.487, 15.07], [3.087, -0.621, 17.912], [5.81, 1.122, 19.605], [5.773, 4.756, 19.626], [6.546, -0.788, 15.013], [7.171, 2.985, 21.476], [7.215, 8.233, 23.44], [4.45, 2.992, 21.671], [0.672, 6.498, 23.065], [9.7, -0.505, 21.677], [1.695, -0.548, 19.386], [1.92, 6.504, 21.478], [5.22, 2.93, 18.029], [0.536, 1.156, 19.808], [7.17, -0.516, 21.481], [4.45, 6.496, 21.673], [-0.108, 2.756, 18.117], [4.393, 1.055, 18.072], [9.698, 6.497, 21.678], [3.335, 1.243, 21.96], [5.921, 6.488, 23.064], [1.444, 2.792, 15.139], [3.871, 2.386, 13.726], [0.67, -0.503, 23.068], [7.22, 4.732, 23.434], [8.586, 1.242, 21.963], [4.172, 1.269, 16.041], [4.774, 1.241, 23.488], [1.966, 8.249, 23.439], [0.739, 7.368, 17.503], [3.03, 1.378, 19.633], [6.799, 3.009, 19.388], [6.98, 6.431, 19.34], [9.586, 8.3, 18.165], [3.093, 8.19, 19.774], [8.545, 6.475, 17.952], [6.826, -0.628, 19.464], [1.921, 2.995, 21.475], [1.971, 4.748, 23.429], [1.968, 1.25, 23.437], [8.588, 4.741, 21.962], [4.114, 4.31, 15.941], [8.272, 8.204, 19.847], [3.046, 4.747, 19.81], [8.584, 8.244, 21.966], [5.919, -0.512, 23.066], [5.759, 8.175, 19.573], [4.777, 4.741, 23.485], [3.338, 4.744, 21.957], [8.286, 4.626, 19.788], [9.7, 2.992, 21.677], [0.499, 4.936, 19.37], [0.49, 8.279, 19.766], [0.675, 2.995, 23.063], [3.333, 8.245, 21.964], [4.773, 8.24, 23.492], [1.921, -0.498, 21.482], [7.831, -0.51, 16.214], [5.172, 8.425, 11.294], [1.902, 5.271, 11.982], [4.989, 3.0, 15.005], [0.351, 4.894, 16.529], [1.276, 1.473, 12.695], [1.737, 8.131, 15.657], [3.069, 6.468, 17.773], [0.281, -0.401, 17.894], [4.002, 8.327, 15.935], [8.66, 3.409, 14.958], [2.274, 1.484, 14.137], [7.91, 3.354, 17.525], [6.232, 6.919, 13.08], [9.567, 10.016, 11.813], [0.537, 1.04, 10.779], [5.621, 6.422, 17.767], [2.355, -0.254, 14.809], [2.502, 3.518, 17.668], [1.919, 4.271, 15.967], [9.727, 1.074, 18.472], [-0.139, 8.093, 11.715], [2.064, 5.857, 14.695]]}, "notes_on_the_results": {"known_limit": "Where our DFT code holds a lanthanide's 4f shell in the core, it uses pslibrary's PAW files with an added f projector. That projector was set by agreement with VASP, so a repeat in VASP isn't wholly independent. "}, "run_times": ["melt and quench of 2 cells with the learned potential PET-MAD, 64 runs (167 atoms): 2,032 to 8,424 s each on 4 vCPUs (AMD EPYC, Intel Xeon).", "r²SCAN relaxation in our DFT code, 128 runs (167 atoms): 123 to 1,285 s each on 16 vCPUs (AMD EPYC, Intel Xeon).", "HSE06 single point in our DFT code, 4 runs (167 atoms): 502 to 1,219 s each on 16 vCPUs (AMD EPYC, Intel Xeon)."]}